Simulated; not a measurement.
{"what": "The least recoil energy that knocks F off a surface, as in sputtering and in the ion step of plasma atomic layer etching", "surface": "Si₀.₅Ge₀.₅(100)-(2×1), with one H on each dimer atom, then modified (H replaced by F: 2 in the cell, or 1.6 per nm²)", "kick": "It's given to the F atom, along the outward normal.", "series": "Other records change the material, its ending, the modifier, its coverage, the kicked atoms or the angle.", "method": "Born–Oppenheimer molecular dynamics in plane-wave PAW DFT, with r²SCAN in VASP, a cutoff of 400 eV and no dipole correction. It has a shifted 2×2 mesh, Gaussian smearing of 0.08 eV, whose free energy it follows, and the PAW files F, Ge, H and Si.", "search": "The kicked atoms are given one common velocity, and the rest start still, at 0 K. Velocity Verlet moves them on VASP's forces, with no thermostat and a time step that keeps each move under about 0.1 Å. As bonds stretch, the electrons are solved again from spin-polarised starts, and a lower state is taken. A trial near the threshold then goes back to about where that state became the lower. The energy that it still gains is added to the outward motion of the kicked atoms and their ligands. A trial ends once the leading atom has turned back, or has come clear, with whatever it carries, by 2.5 Å more than the covalent radii's sum and at least 4 Å, or by 0.8 Å less once it's over the whole slab and pulled by under 0.2 eV/Å. One that does neither in 1.6 ps or 700 steps, or that nears the slab's next image, counts as not leaving. One that is clear counts as leaving if it has energy to spare. That is its kinetic energy along the normal, less the binding that remains and the numerical drift of the total energy, of which a hot molecule, or one with atoms that weren't kicked, is charged only its rise's share. The binding comes from the slab and the fragment calculated apart, each neutral and as it stands. Kicks are tried until one that takes it off and one that doesn't lie within 6%. That assumes that a stronger kick never does less, which can fail where the atom runs into others or can take them with it. Where that seemed likely, a weaker kick was tried too.", "limits": "This is one site and one direction, and counts only the first flight. What leaves is taken to be neutral, and the electrons stay in their lowest state that was found. Their total spin is free to change, which a real flight may be too quick for, and would then cost more. There are no vibrations, which would spread the threshold, and no spin–orbit coupling, which would lower it for a heavy open-shell atom. It isn't the ion energy at which sputtering begins, since an ion passes on only part of its energy, and that has to be turned outwards.", "check_against_measurements": "Three thresholds in r²SCAN were checked against electron-beam damage. A threshold's largest part is the energy to free an atom, which was checked by 24 elements' cohesive energies, without zero-point or spin–orbit terms. In r²SCAN those are a mean of 0.36 eV (6%) off, and the differences between elements 0.51 eV (25%), of which 94% have the right sign. The three thresholds meet the marks that were set beforehand, and those differences miss theirs, of 20%. Neither check has a surface of this sort, so it's unchecked.", "slab": "F₂Ge₂₈H₂₂Si₂₈, over 122 Å². The slab was cut from the bulk crystal, with 7 atomic layers and an H-capped back. The lowest 2 layers and their H are held. Of the surface before its modification: The alloy is one random arrangement, with each layer half Ge and every dimer Si–Ge, whereas Ge gathers at a real face. The modified layer is the lowest, in r²SCAN+rVV10 in our DFT code, of those that learned potentials proposed after 5,188 trial structures. A plasma leaves a layer that is less ordered, and often thicker. Its lattice is r²SCAN+rVV10's, from our DFT code. Its free atoms were relaxed in r²SCAN in VASP, to a largest force of 0.04 eV/Å.", "threshold_in_r²SCAN": {"eV": 6.65, "between_eV": [6.429, 6.783], "found": "where the spare energy vanishes, by interpolation", "the_F_leaves_just_above_it_as": "F", "ratio_to_the_frozen_removal_energy": 1.14}, "the_kicked_atoms": {"about": "In r²SCAN, before the kick. Bonds are judged by distance, up to 1.25 times the covalent radii's sum, but none is counted between a compound's cations, and only one for an H on a non-metal. Bader's charges scatter by about 0.1 e between like atoms, and divide a bond between the host's own atoms unreliably.", "kicked_mass_Da": 19.0, "depth_of_the_F_under_the_highest_atom_Å": 0.0, "bonds_to_the_rest_Å": {"F–Si": [1.62]}, "Bader_charges_e": {"the_kicked_F": -0.86, "mean_of_the_atoms_that_hold_it": {"Si": 1.1}}, "the_slab's_gap_on_these_k_points_eV": 1.62}, "frozen_removal_energy": {"about": "The energy to take the kicked atoms far away with every atom frozen, theirs and the slab's, as single points on the r²SCAN structure. The slab and the free atoms are each neutral, and each the lowest that a few starting spins led to. The other methods start from r²SCAN's electronic states, and only rVV10 has long-range dispersion. Nothing relaxes, so it's more than a desorption energy.", "eV": {"r²SCAN": 5.85, "r²SCAN+rVV10": 5.89, "PBEsol": 6.21, "RPBE": 5.61, "HSE06": 5.74}, "the_methods": "agree that it costs energy", "spread_eV": 0.6, "spread_%_of_r²SCAN's": 10.3, "moments_in_r²SCAN_μB": {"free F": 1, "the slab that is left": 1.0}}, "trials_in_r²SCAN": [{"kick_eV": 6.429, "outcome": "F comes clear, but would fall back", "after_fs": 80, "steps_calculated": 55, "highest_rise_Å": 3.05, "kinetic_energy_along_the_normal_eV": 0.41, "binding_that_remains_eV": 0.67, "spare_eV": -0.28, "gained_by_changes_of_spin_state_eV": 0.04, "drift_of_the_total_energy_%_of_the_kick": 0.4}, {"kick_eV": 6.783, "outcome": "F leaves", "after_fs": 69, "steps_calculated": 50, "highest_rise_Å": 3.11, "kinetic_energy_along_the_normal_eV": 0.84, "binding_that_remains_eV": 0.66, "spare_eV": 0.17, "gained_by_changes_of_spin_state_eV": 0.02, "drift_of_the_total_energy_%_of_the_kick": 0.0}, {"kick_eV": 8.493, "outcome": "F leaves", "after_fs": 46, "steps_calculated": 35, "highest_rise_Å": 3.04, "kinetic_energy_along_the_normal_eV": 2.83, "binding_that_remains_eV": 0.66, "spare_eV": 2.15, "gained_by_changes_of_spin_state_eV": 0.04, "drift_of_the_total_energy_%_of_the_kick": 0.2}], "the_slowest_flight_that_left": {"about": "In r²SCAN, after the kick of 6.783 eV. The rise, the kinetic energy and the pull are along the normal, for the centre of mass of the kicked atoms with any ligands that hung on them, less any that have broken away. Their moment is that within the PAW spheres, which hold only part of it.", "columns": ["fs", "rise_Å", "kinetic_energy_eV", "the_cell's_potential_energy_eV", "pull_back_eV_per_Å", "moment_μB"], "rows": [[6.78, 0.53, 5.19, 1.56, 3.88, 0.0], [14.9, 1.06, 3.37, 3.17, 2.91, 0.0], [23.9, 1.54, 2.18, 4.25, 2.16, 0.0], [35.9, 2.04, 1.41, 5.09, 1.1, 0.43], [49.4, 2.51, 1.06, 5.55, 0.45, 0.48], [65.9, 3.02, 0.86, 5.56, 0.31, 0.52]], "hardest_pull_eV_per_Å": 3.88, "at_a_rise_of_Å": 0.45, "as_F_comes_clear": {"angle_from_the_normal_deg": 15, "kinetic_energy_of_its_sideways_motion_eV": 0.06, "kinetic_energy_of_the_slab_eV": 0.36, "largest_move_of_an_atom_of_the_slab_Å": 0.45}}, "least_energy_of_a_particle_that_could_give_the_kick": {"about": "By the kinematics of one elastic head-on collision, from the r²SCAN threshold. They hold only for one direct hit from behind the atom, as by an electron that has crossed a thin foil, and aren't thresholds for a plasma's ions.", "an_ion_eV": {"He": 11.6, "Ne": 6.65, "Ar": 7.61, "Kr": 11.0, "Xe": 15.0}, "an_electron_keV": 54.6}, "tests_of_the_method": {"The frozen removal energy in r²SCAN on a Γ-centred 3×3 mesh": {"eV": 5.85, "difference_eV": 0.0, "difference_%": 0.0}}, "structure": {"about": "In Å, with atoms counted from 0.", "cell": [[11.067, 0.0, 0.0], [0.0, 11.067, 0.0], [0.0, 0.0, 24.6]], "symbols": ["Si", "Si", "Ge", "Si", "Ge", "Si", "Ge", "Ge", "Ge", "Si", "Ge", "Si", "Si", "Si", "Ge", "Ge", "H", "H", "H", "H", "H", "H", "H", "H", "H", "H", "H", "H", "H", "H", "H", "H", "Si", "Ge", "Ge", "Si", "Ge", "Si", "Si", "Ge", "Si", "Ge", "Si", "Ge", "Si", "Ge", "Ge", "Si", "Ge", "Si", "Si", "Ge", "Si", "Ge", "Ge", "Si", "Ge", "Si", "Si", "Ge", "Ge", "Ge", "Si", "Si", "Si", "Ge", "Si", "Ge", "Si", "Ge", "Si", "Ge", "H", "H", "H", "H", "H", "F", "F", "H"], "positions": [[8.3, 5.533, 2.959], [0.0, 8.3, 2.959], [8.3, 0.0, 2.959], [0.0, 2.767, 2.959], [2.767, 5.533, 2.959], [5.533, 8.3, 2.959], [2.767, 0.0, 2.959], [5.533, 2.767, 2.959], [9.683, 4.15, 4.343], [1.383, 6.917, 4.343], [9.683, 9.683, 4.343], [1.383, 1.383, 4.343], [4.15, 4.15, 4.343], [6.917, 6.917, 4.343], [4.15, 9.683, 4.343], [6.917, 1.383, 4.343], [7.483, 4.721, 2.046], [9.133, 6.326, 2.044], [0.831, 9.102, 2.049], [10.237, 7.505, 2.044], [7.467, 10.225, 2.018], [9.121, 0.841, 2.006], [10.257, 1.954, 2.036], [0.807, 3.582, 2.037], [3.584, 6.371, 2.0], [1.93, 4.685, 2.029], [6.342, 9.119, 2.042], [4.724, 7.488, 2.036], [1.928, 10.234, 2.017], [3.598, 0.842, 2.015], [6.372, 3.599, 2.017], [4.704, 1.916, 2.021], [0.053, 5.513, 5.701], [2.754, 8.279, 5.743], [11.068, 0.044, 5.763], [2.72, 2.811, 5.669], [5.537, 5.53, 5.722], [8.257, 8.301, 5.685], [5.548, 11.047, 5.718], [8.334, 2.741, 5.787], [1.365, 4.127, 7.132], [4.164, 6.918, 7.217], [1.401, 9.703, 7.066], [4.111, 1.388, 6.984], [6.938, 4.162, 7.069], [9.664, 6.9, 6.987], [6.908, 9.666, 7.173], [9.718, 1.401, 7.226], [2.73, 5.494, 8.612], [5.533, 8.304, 8.642], [2.766, 11.065, 8.367], [5.529, 2.774, 8.375], [8.277, 5.551, 8.368], [11.046, 8.327, 8.373], [8.345, 11.066, 8.637], [0.034, 2.764, 8.575], [4.222, 4.085, 9.956], [6.982, 6.847, 9.852], [4.079, 9.769, 9.838], [6.838, 1.44, 9.95], [9.634, 4.233, 9.861], [1.3, 6.992, 9.939], [9.779, 9.62, 9.923], [1.451, 1.297, 9.827], [6.061, 5.089, 11.127], [8.785, 7.8, 11.129], [4.98, 0.461, 11.099], [7.773, 3.335, 11.18], [10.517, 6.066, 11.125], [2.263, 8.891, 11.14], [0.505, 10.605, 11.08], [3.246, 2.192, 11.154], [5.715, 5.5, 12.516], [8.189, 2.986, 12.624], [2.668, 8.54, 12.586], [0.16, 11.016, 12.47], [2.829, 2.521, 12.602], [5.341, -0.006, 12.609], [10.871, 5.649, 12.65], [8.373, 8.154, 12.573]], "held_atoms": [0, 1, 2, 3, 4, 5, 6, 7, 8, 9, 10, 11, 12, 13, 14, 15, 16, 17, 18, 19, 20, 21, 22, 23, 24, 25, 26, 27, 28, 29, 30, 31], "kicked_atoms": [78], "direction_of_the_kick": [0, 0, 1], "moves_of_over_0.2_Å_by_the_end_of_the_trial_at_6.783_eV": {"Si 68": [0.04, -0.03, 0.45], "F 78": [-0.29, 0.36, 3.11], "H 79": [-0.14, 0.16, 0.0]}}, "run_times": ["r²SCAN relaxation in VASP (80 atoms): 323 s on 32 vCPUs (Intel Xeon).", "single point in VASP (r²SCAN), 7 runs (79 to 80 atoms): 58 to 609 s each on 32 vCPUs (AMD EPYC, Intel Xeon).", "single points of a free atom or molecule in VASP, in several spin states (r²SCAN) (1 atoms): 45 s on 16 vCPUs (AMD EPYC).", "a leg of a r²SCAN trajectory in VASP, 5 runs (80 atoms): 1,421 to 4,699 s each on 32 vCPUs (AMD EPYC).", "single points in VASP (r²SCAN, r²SCAN+rVV10, PBEsol, RPBE), 2 runs (79 to 80 atoms): 128 to 210 s each on 32 vCPUs (AMD EPYC, Intel Xeon).", "single points of a free atom or molecule in VASP, in several spin states (r²SCAN, r²SCAN+rVV10, PBEsol, RPBE) (1 atoms): 59 s on 16 vCPUs (AMD EPYC).", "r²SCAN single point in VASP, with Bader's charges by critic2 (80 atoms): 87 s on 32 vCPUs (Intel Xeon).", "single points in VASP (r²SCAN, HSE06), 2 runs (79 to 80 atoms): 1,104 to 1,490 s each on 32 vCPUs (AMD EPYC).", "single points of a free atom or molecule in VASP, in several spin states (r²SCAN, HSE06) (1 atoms): 47 s on 16 vCPUs (AMD EPYC)."]}